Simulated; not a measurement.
{"material": "amorphous Hf₈₅Si₁₀Al₅ oxide", "nominal_atomic_percent": {"Al": 1.68, "Hf": 28.57, "O": 66.39, "Si": 3.36}, "how_its_cells_were_made": "The learned potential PET-MAD-S 1.6 cooled 6 melts of about 100 atoms (starting temperature 4200 to 4500 K) at 93 to 98 K/ps, with its pressure corrected to DFT's, to 45% of their starting temperature, and then to 300 K in a few ps. VASP, in r²SCAN+rVV10 without spin, then relaxed each glass's atoms and volume at 0 K. Springs kept the hot anions from pairing. So fast a quench leaves more disorder than a real glass has, and the composition may really crystallise or unmix.", "cells": 6, "density": {"method": "The volume that VASP's r²SCAN+rVV10 gave after the learned potential's quench.", "known_error": "It was 4% from the measured density (root mean square) in 45 oxide glasses and dense films.", "g_per_cm3": 8.57}, "thermal_conductivity": {"method": "Calculated by the harmonic theory of Allen and Feldman, in r²SCAN+rVV10 without spin, by our plane-wave PAW DFT code. That relaxed each cell's atoms again at its volume, to 0.003 eV/Å, and found its force constants by perturbation theory, at 500 eV and Γ. They were interpolated to 4×4×4 wavevectors, with the long-ranged forces of the Born charges. A mode's diffusivity sums its couplings to the others by the heat flux, and we gave that sum's delta function a Gaussian's standard deviation of 1.1 to 1.2 meV, which is four spacings of the lower half of the modes. The modes have Bose–Einstein statistics, and the structure is frozen at every temperature. Anharmonicity, the long free paths of sound waves, any electrons' heat and a film's interfaces are left out.", "known_error": "It usually reads low, and it failed its check on films. For about 55 bulk oxide glasses at room temperature, it gave a median 0.8 of the measured value, and 0.65 to 1.1 for eight in ten. About a quarter of those were measured as diffusivities, which we multiplied by our own heat capacities. For 19 oxide and nitride films the median was 0.8 too, but that range was 0.5 to 1.6, and it predicted the changes between one laboratory's films no better than assuming none. In–Zn and In–Ga–Zn oxides read 0.45 to 0.75, and no oxide of Hf or Zr could be checked. Other temperatures are nearly unchecked, and the cold values can be much lower still, as Si₃N₄'s was at 100 K.", "numerical_tests": "In tests on three to fourteen oxide cells each, other k-points, a higher cutoff or HSE06 moved the value at 300 K by under 2%. Twice the atoms moved Al₂O₃'s by 2%, and SiO₂'s by −1 ± 8%. VASP's force constants, with our own sum, agreed within 3% in two cells.", "cautions": ["Some of these results are doubtful; see the notes after them."], "at_300_k_w_per_m_k": 0.799, "its_standard_error_over_the_cells": 0.02, "by_cell_at_300_k_w_per_m_k": {"1": 0.818, "2": 0.847, "3": 0.759, "4": 0.79, "5": 0.845, "6": 0.734}, "thermal_diffusivity_at_300_k_mm2_per_s": 0.321, "by_temperature_w_per_m_k": {"100 K": 0.383, "150 K": 0.532, "200 K": 0.649, "250 K": 0.736, "300 K": 0.799, "400 K": 0.879, "500 K": 0.925, "600 K": 0.953}, "notes_on_the_results": {"cautions": ["In cell 5, the Bragg reflections are near or over our limit for a glass, so there may be some crystalline order."]}}, "minimum_thermal_conductivity": {"method": "Cahill and Pohl's formula, for comparison, with the speeds of sound from Voigt's averages of VASP's r²SCAN+rVV10 elastic constants. For those a learned potential proposed how the ions follow a strain.", "known_error": "For about 75 oxides and nitrides, the value at 300 K was a median 1.0 times the measured one, and 0.7 to 1.6 for eight in ten. Such cells' Young's moduli average about a fifth under the measured ones, so the speeds are probably a tenth low.", "longitudinal_and_transverse_speeds_km_per_s": [4.88, 2.6], "at_300_k_w_per_m_k": 0.95, "at_high_temperature_w_per_m_k": 1.1}, "thermodynamics": {"method": "Our harmonic sums over the same r²SCAN+rVV10 modes of our DFT code, at constant volume.", "known_error": "They weren't checked against measurements. They leave out anharmonicity, expansion, the glass transition and the configurational entropy.", "heat_capacity_j_per_g_k": {"100 K": 0.12, "150 K": 0.179, "200 K": 0.227, "250 K": 0.263, "300 K": 0.291, "400 K": 0.327, "500 K": 0.348, "600 K": 0.361}, "vibrational_entropy_at_300_k_j_per_k_and_mole_of_atoms": 19.3, "zero_point_energy_mev_per_atom": 72.3}, "vibrations": {"method": "Our sums over the same harmonic r²SCAN+rVV10 modes and Allen–Feldman diffusivities of our DFT code, with the cells pooled. A participation ratio is 1 where all atoms share a mode's energy equally.", "known_error": "They weren't checked against measurements. In four cells of various glasses, VASP's wavenumbers agreed within about 5 cm⁻¹ (root mean square). So small a cell describes the lowest band poorly, and overstates a localised mode's participation ratio.", "columns": ["per cent of the modes", "their mean diffusivity in mm²/s", "per cent of the conductivity at 300 K", "their mean participation ratio at Γ", "per cent of the infrared intensity at Γ, by the Born charges of every cell"], "by_wavenumber_per_cm": {"0 to 100": [9.1, 0.521, 20.0, 0.22, 0.7], "100 to 200": [18.6, 0.347, 26.2, 0.28, 4.2], "200 to 300": [14.3, 0.245, 13.2, 0.35, 14.7], "300 to 400": [13.2, 0.29, 12.9, 0.34, 23.0], "400 to 500": [13.5, 0.303, 12.0, 0.33, 21.2], "500 to 600": [11.6, 0.276, 7.9, 0.3, 14.5], "600 to 700": [7.9, 0.307, 4.9, 0.28, 7.1], "700 to 800": [6.0, 0.231, 2.2, 0.19, 5.1], "800 to 900": [3.3, 0.125, 0.5, 0.09, 4.0], "900 to 1000": [1.7, 0.077, 0.1, 0.05, 3.3], "1000 to 1100": [0.8, 0.079, 0.0, 0.03, 2.0], "1100 to 1200": [0.1, 0.019, 0.0, 0.02, 0.2]}}, "dielectric_response": {"method": "Perturbation theory in r²SCAN+rVV10 by our DFT code, on a shifted 2×2×2 mesh, with the ions' part from the harmonic modes at Γ. One soft mode can dominate that part in a cell, so these are medians over every cell.", "known_error": "These weren't themselves checked against measurements. In 356 oxide cells both constants were a median 2% above those of a method in VASP, whose static constant erred by about 25% against measured oxides. That one was 1.6 to 1.8 times too high for five of nine films with much La or Zr, and only 0.4 to 0.6 of the four highest measured constants, those of Nb₂O₅, SrTa₂O₆, LaLuO₃ and a bismuth borate.", "electronic_dielectric_constant": 4.12, "static_dielectric_constant": 17.4, "mean_born_charges_e": {"Al": 3.09, "Hf": 4.95, "O": -2.39, "Si": 3.59}}, "run_times": ["r²SCAN+rVV10 relaxation, perturbation theory with a field and Allen–Feldman sums in our DFT code, 6 runs (98 to 101 atoms): 717 to 886 s each on 16 vCPUs (AMD EPYC)."]}